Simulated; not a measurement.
{"material": "amorphous Dy₀.₈Mg₀.₂O₁.₄ on GaN", "family": "amorphous insulators on GaN and silicon carbide", "design": {"channel": "GaN", "host": "Dy", "guest": "Mg", "share": 0.2, "nitrogen": 0}, "what": "one cell of amorphous Dy₀.₈Mg₀.₂O₁.₄", "formula": "Dy32Mg8O56", "method": "Quenched from the melt with the learned potential PET-MAD, which also gave the vibrations, and relaxed with its cell in r²SCAN (our DFT code). The gap with vibrations is from one snapshot, so its difference from the gap at rest is noisy. A gap is at Γ. It passes over one filled level for every 20 anions, and up to as many empty ones that are spread over fewer than ten atoms. The optical permittivity is from r²SCAN in VASP.", "check_against_measurements": {"summary": "Barriers for holes were compared with 18 photoemission values from three groups, mostly of simple oxides on GaN. A change of insulator within one group's values was 0.63 eV off, against 1.03 eV for predicting no change, but among the metal oxides alone it was hardly better than predicting no change. Barriers for electrons failed the same check (1.6 eV off, no better than no change), and oxynitrides, the interface's own dipole and the other properties are unchecked.", "properties": {"barrier for holes": {"bar": "missed, with an error in a change of 0.63 eV, where 0.5 was allowed and predicting no change gives 1.03", "least_change_taken_as_resolved": "0.65 eV"}}, "failed": {"barrier for electrons": "an error in a change of 1.63 eV, against a bar of 0.50 and 1.60 for predicting no change"}}, "caveats": ["The learned potential treated Dy as Y. DFT has Dy with its 4f shell in the core, so the edges leave out any 4f levels.", "The hybrid's gaps of these glasses can miss those of real films by about 2 eV either way. Silica's is 9.9 eV against a measured 8.9 (Afanas'ev and Stesmans, 2000), and MgO's barriers on GaN are 2.3 eV for holes and 0.1 for electrons, against a measured 1.2 and 2.8 (Supardan and colleagues, 2019)."], "caution": "Some of these results are doubtful; see the notes after them.", "quench_ps": 13.8, "partly_crystallised": false, "density_g_cm3": 7.594, "optical_permittivity_zz": 3.773, "gap_ev": {"r2scan": 3.711, "hse06": 4.687, "dielectric_dependent_pbe0": 5.553, "dielectric_dependent_pbe0_with_vibrations": 5.288}, "cations": {"Dy": {"anions_around": 6.219, "median_bond_angstrom": 2.288}, "Mg": {"anions_around": 4.625, "median_bond_angstrom": 2.023}}, "largest_force_left_ev_angstrom": 0.029, "structure_from_learned_potential": {"lattice_angstrom": [[11.235, 0.0, 0.0], [0.0, 11.235, 0.0], [0.0, 0.0, 11.235]], "sites_fractional": [["Dy", 0.824, 0.2737, 0.6521], ["O", 0.9233, 0.7492, 0.1375], ["O", 0.9307, 0.057, 0.706], ["Mg", 0.8673, 0.0083, 0.5418], ["Dy", 0.7628, 0.769, 0.0063], ["Dy", 0.2411, 0.4054, 0.6975], ["Dy", 0.37, 0.6534, 0.5131], ["Dy", 0.3333, 0.9526, 0.5939], ["O", 0.3536, 0.7768, 0.6755], ["O", 0.9675, 0.8876, 0.464], ["O", 0.7229, 0.8431, 0.6781], ["Dy", 0.5361, 0.7959, 0.7623], ["O", 0.735, 0.9545, 0.444], ["Mg", 0.6291, 0.5207, 0.0232], ["O", 0.9383, 0.0173, 0.2578], ["Dy", 0.9504, 0.4933, 0.8277], ["Dy", 0.832, 0.8522, 0.304], ["O", 0.3751, 0.5287, 0.6619], ["Dy", 0.4335, 0.6955, 0.0592], ["Mg", 0.8493, 0.7311, 0.7331], ["O", 0.7166, 0.7153, 0.3835], ["O", 0.195, 0.8548, 0.2276], ["Mg", 0.1586, 0.4955, 0.0178], ["O", 0.1615, 0.511, 0.8468], ["Mg", 0.3107, 0.9976, 0.8825], ["Dy", 0.8889, 0.028, 0.0676], ["O", 0.2137, 0.3067, 0.5221], ["O", 0.496, 0.6429, 0.8785], ["Dy", 0.3894, 0.8788, 0.2933], ["Dy", 0.7507, 0.9977, 0.7989], ["Dy", 0.1597, 0.1781, 0.0819], ["O", 0.6783, 0.4008, 0.6303], ["Mg", 0.5971, 0.6437, 0.2773], ["O", 0.1579, 0.5828, 0.6041], ["Dy", 0.1035, 0.9744, 0.3508], ["Dy", 0.5725, 0.021, 0.0782], ["O", 0.8849, 0.6107, 0.6061], ["Dy", 0.0527, 0.9445, 0.8167], ["O", 0.2484, 0.5405, 0.3853], ["O", 0.0238, 0.6344, 0.354], ["Dy", 0.5422, 0.4887, 0.7495], ["O", 0.3322, 0.1325, 0.9912], ["O", 0.1701, 0.1461, 0.2656], ["O", 0.4744, 0.4838, 0.099], ["O", 0.7368, 0.1017, 0.9603], ["Dy", 0.7617, 0.2905, 0.9956], ["Dy", 0.2165, 0.684, 0.7702], ["O", 0.8522, 0.3316, 0.8318], ["O", 0.7112, 0.2145, 0.3457], ["O", 0.8088, 0.6302, 0.8694], ["O", 0.7305, 0.927, 0.1492], ["O", 0.4679, 0.0574, 0.2883], ["Dy", 0.0347, 0.7215, 0.5332], ["O", 0.4378, 0.1339, 0.5426], ["Dy", 0.504, 0.1712, 0.712], ["Dy", 0.3166, 0.1949, 0.3907], ["O", 0.0247, 0.3551, 0.6583], ["O", 0.4025, 0.3213, 0.7879], ["O", 0.5777, 0.6574, 0.6055], ["O", 0.9892, 0.4959, 0.0246], ["O", 0.6259, 0.8837, 0.9147], ["O", 0.2038, 0.0559, 0.4911], ["O", 0.2237, 0.6315, 0.1135], ["O", 0.6059, 0.3922, 0.9081], ["O", 0.96, 0.3966, 0.3257], ["Dy", 0.0931, 0.1655, 0.6116], ["O", 0.577, 0.2242, 0.089], ["Dy", 0.9008, 0.2133, 0.3046], ["Dy", 0.6037, 0.3443, 0.2518], ["Dy", 0.9142, 0.5371, 0.1934], ["O", 0.0366, 0.7706, 0.7299], ["Dy", 0.1099, 0.8034, 0.0689], ["O", 0.4168, 0.3259, 0.3016], ["O", 0.2462, 0.3612, 0.0804], ["O", 0.4862, 0.8822, 0.4783], ["Dy", 0.7161, 0.5544, 0.5126], ["O", 0.4503, 0.9928, 0.7649], ["O", 0.8836, 0.8947, 0.906], ["Dy", 0.086, 0.4546, 0.4633], ["O", 0.6859, 0.1288, 0.6563], ["O", 0.4373, 0.8795, 0.1032], ["O", 0.4234, 0.6828, 0.2792], ["Mg", 0.6481, 0.8161, 0.5146], ["O", 0.2021, 0.0482, 0.741], ["O", 0.9356, 0.167, 0.4945], ["Dy", 0.333, 0.4764, 0.2272], ["O", 0.6101, 0.4978, 0.3638], ["O", 0.2195, 0.8318, 0.9046], ["Dy", 0.5957, 0.0791, 0.4307], ["O", 0.2346, 0.7994, 0.4518], ["O", 0.9304, 0.2145, 0.1011], ["Mg", 0.1882, 0.6894, 0.3066], ["O", 0.7468, 0.4387, 0.1332], ["O", 0.0796, 0.0033, 0.0116], ["Dy", 0.4304, 0.3098, 0.9924], ["O", 0.6281, 0.6728, 0.1081]]}, "structure_after_r2scan": {"lattice_angstrom": [[10.734, 0.072, 0.196], [0.072, 11.319, -0.258], [0.196, -0.258, 11.331]], "sites_fractional": [["Dy", 0.8284, 0.2642, 0.6623], ["O", 0.9208, 0.7554, 0.1166], ["O", 0.9353, 0.0618, 0.7158], ["Mg", 0.8551, 0.9967, 0.5618], ["Dy", 0.7567, 0.7724, 0.0], ["Dy", 0.2556, 0.4068, 0.6966], ["Dy", 0.3752, 0.6228, 0.499], ["Dy", 0.3398, 0.9394, 0.5856], ["O", 0.3654, 0.7621, 0.6546], ["O", 0.9756, 0.8914, 0.479], ["O", 0.7444, 0.8536, 0.6687], ["Dy", 0.5426, 0.7897, 0.7542], ["O", 0.7417, 0.9414, 0.4405], ["Mg", 0.6299, 0.5147, 0.0391], ["O", 0.932, 0.0184, 0.2631], ["Dy", 0.9446, 0.4862, 0.8325], ["Dy", 0.8477, 0.8394, 0.3003], ["O", 0.4103, 0.4997, 0.635], ["Dy", 0.4203, 0.6944, 0.0512], ["Mg", 0.855, 0.7188, 0.7085], ["O", 0.7272, 0.6921, 0.3626], ["O", 0.1923, 0.867, 0.2273], ["Mg", 0.147, 0.4966, 0.0135], ["O", 0.1587, 0.5155, 0.8455], ["Mg", 0.3206, 0.9942, 0.882], ["Dy", 0.8819, 0.0282, 0.0773], ["O", 0.2122, 0.3074, 0.529], ["O", 0.4606, 0.6479, 0.8598], ["Dy", 0.3895, 0.8758, 0.2941], ["Dy", 0.7455, 0.9996, 0.8093], ["Dy", 0.1587, 0.178, 0.0941], ["O", 0.7007, 0.4037, 0.6274], ["Mg", 0.5851, 0.6345, 0.2696], ["O", 0.184, 0.5787, 0.6059], ["Dy", 0.0967, 0.9828, 0.3595], ["Dy", 0.5553, 0.0308, 0.0864], ["O", 0.9113, 0.5965, 0.5767], ["Dy", 0.0559, 0.9437, 0.8161], ["O", 0.2084, 0.5485, 0.3791], ["O", 0.0039, 0.6891, 0.3273], ["Dy", 0.5623, 0.4898, 0.7532], ["O", 0.3591, 0.1251, 0.9953], ["O", 0.1482, 0.1647, 0.2818], ["O", 0.4596, 0.4917, 0.0936], ["O", 0.7343, 0.1075, 0.9731], ["Dy", 0.7739, 0.2938, 0.0139], ["Dy", 0.2323, 0.6829, 0.7722], ["O", 0.8581, 0.3187, 0.8435], ["O", 0.71, 0.2183, 0.3532], ["O", 0.798, 0.6318, 0.8472], ["O", 0.7207, 0.9266, 0.1517], ["O", 0.4658, 0.06, 0.2841], ["Dy", 0.0614, 0.7281, 0.5192], ["O", 0.4423, 0.1324, 0.5391], ["Dy", 0.4969, 0.1616, 0.7109], ["Dy", 0.3156, 0.1954, 0.3936], ["O", 0.0238, 0.3596, 0.67], ["O", 0.4093, 0.3232, 0.7945], ["O", 0.6168, 0.6566, 0.6098], ["O", 0.9668, 0.4897, 0.029], ["O", 0.6183, 0.8834, 0.9123], ["O", 0.2123, 0.0548, 0.4928], ["O", 0.2102, 0.6364, 0.1064], ["O", 0.6177, 0.3966, 0.9145], ["O", 0.9208, 0.422, 0.3581], ["Dy", 0.1002, 0.1616, 0.6219], ["O", 0.5804, 0.2401, 0.1016], ["Dy", 0.9111, 0.2201, 0.3189], ["Dy", 0.5947, 0.3443, 0.2683], ["Dy", 0.905, 0.5539, 0.2073], ["O", 0.0461, 0.7714, 0.72], ["Dy", 0.1112, 0.8146, 0.0667], ["O", 0.3955, 0.3233, 0.286], ["O", 0.2332, 0.3608, 0.0746], ["O", 0.4985, 0.8811, 0.4644], ["Dy", 0.7297, 0.5364, 0.4927], ["O", 0.4603, 0.9801, 0.7518], ["O", 0.8834, 0.9025, 0.912], ["Dy", 0.0638, 0.454, 0.4962], ["O", 0.6886, 0.1215, 0.6595], ["O", 0.4307, 0.877, 0.1054], ["O", 0.4019, 0.6792, 0.2695], ["Mg", 0.6606, 0.8041, 0.5078], ["O", 0.2134, 0.0492, 0.743], ["O", 0.9411, 0.1619, 0.5026], ["Dy", 0.3135, 0.4759, 0.2245], ["O", 0.5533, 0.5106, 0.3833], ["O", 0.2283, 0.8352, 0.9008], ["Dy", 0.6025, 0.0689, 0.4229], ["O", 0.2413, 0.8019, 0.4455], ["O", 0.9385, 0.2165, 0.1169], ["Mg", 0.1888, 0.6992, 0.29], ["O", 0.7326, 0.4496, 0.1614], ["O", 0.0856, 0.0101, 0.0121], ["Dy", 0.4355, 0.3139, 0.9934], ["O", 0.6205, 0.6734, 0.1019]]}, "notes_on_the_results": {"known_limit": "Against 12 measured cases on GaN and SiC, ten of this method's conduction edges were within about 0.8 eV, as often high as low. MgO's was about 3 eV too low, and that of an oxide of Al and Ti 1.5 eV too high. So a change in the barrier for electrons between insulators was no better than predicting none. Where our DFT code holds a lanthanide's 4f shell in the core, it uses pslibrary's PAW files with an added f projector. That projector was set by agreement with VASP, so a repeat in VASP isn't wholly independent. "}, "run_times": ["r²SCAN and HSE06 on the channel's crystal in our DFT code (4 atoms): 11 s on 16 vCPUs (Intel Xeon).", "melt, quench and vibrations of the glass with PET-MAD, 6 runs (96 atoms): 2,315 to 2,962 s each on 4 vCPUs (AMD EPYC).", "r²SCAN relaxation of the glass in our DFT code, 6 runs (96 atoms): 80 to 726 s each on 16 vCPUs (AMD EPYC, Intel Xeon).", "levels of the glass in our DFT code, once with HSE06 and twice with dielectric-dependent PBE0, 6 runs (96 atoms): 178 to 301 s each on 16 vCPUs (AMD EPYC, Intel Xeon).", "melt and quench of the insulator on the channel with PET-MAD, 10 runs (285 atoms): 971 to 2,263 s each on 16 vCPUs (AMD EPYC, Intel Xeon).", "r²SCAN relaxation of the stack in our DFT code, 10 runs (375 atoms): 327 to 1,827 s each on 16 vCPUs (AMD EPYC, Intel Xeon)."]}